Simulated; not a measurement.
{"formula": "IrWSe4", "space_group": "Cm", "property": "one free layer's structure and bands, and the energy to peel it off the crystal", "method": {"name": "r²SCAN+rVV10, with HSE06 for the gap that is marked so", "program": "dft", "known_error": "Layers with moments or a Hubbard U are all but untested against measurement, and in our tests of r²SCAN+rVV10 on others its exfoliation energies lay within the wide scatter of measurements for three crystals and 35% under the one measurement for a fourth, the gaps of 11 monolayers were on average a fifth narrower than tunnelling spectra give on a substrate (which itself narrows them), and the ionisation energies of three dichalcogenides were within 0.15 eV of the usual values on a substrate, so that with the narrow gaps their affinities came out 0.4 to 0.6 eV too large, while wide-gap BN's ionisation energy was 1.5 eV too small. Those tests were all without HSE06."}, "notes": ["The gap is called direct or indirect in the zone of the layer's magnetic cell.", "Here k is in the reciprocal vectors of the layer's cell.", "The layer is polar, so its ionisation energies and affinities are for its lower face and then its upper one, by the heights in its structure.", "The layer's other figures leave out spin–orbit coupling.", "The free layer keeps the order of spins that it has within the crystal, and no other was tried.", "The shortest contact between the crystal's layers is Se–Se.", "The layer was relaxed with about 14 Å of vacuum between its images, keeping its symmetry, and wasn't tested for distortions or unstable vibrations. Its cell is converged to about 0.3% by its stress, with any steps made between relaxations in fixed cells.", "The space group and the ground state are the bulk crystal's, as are the sizes of the errors in the later notes, though their warnings about the method hold for the layer too.", "The remaining notes are on the crystal's structure and ground state.", "Without a U, the gap in r²SCAN+rVV10 of a compound with moments on an open d shell can be several times too narrow.", "With spin–orbit coupling a gap in r²SCAN+rVV10 is usually too narrow, so it needn't be nearer the real one than the gap without.", "The magnetic orders were compared without spin–orbit coupling, which is strong on W, and can change which is lowest.", "r²SCAN+rVV10 can choose the wrong magnetic order, or give one to a crystal that really has none."], "caution": "Some of these results are doubtful; see the notes after them.", "structure": {"free_layer": {"layer_group_in_its_standard_setting": "pm11", "cell": {"a": 6.837, "b": 6.837, "gamma": 118.0}, "columns": ["element", "x", "y", "height_Å", "moment_within_its_sphere_μB"], "atoms": [["Ir", 0.4998, 0.5002, -0.045, 0.0], ["Ir", 0.9998, 0.0002, -0.045, 0.0], ["W", 0.0491, 0.4509, 0.018, -0.43], ["W", 0.5491, 0.9509, 0.018, 0.43], ["Se", 0.1893, 0.3107, -1.737, 0.03], ["Se", 0.6893, 0.8107, -1.737, -0.03], ["Se", 0.1848, 0.8152, -1.34, 0.0], ["Se", 0.6848, 0.3152, -1.34, 0.0], ["Se", 0.3486, 0.1514, 1.257, -0.01], ["Se", 0.8486, 0.6514, 1.257, 0.01], ["Se", 0.3513, 0.6486, 1.737, 0.0], ["Se", 0.8514, 0.1487, 1.737, 0.0]], "relaxed_in": "r²SCAN+rVV10"}, "bulk_crystal": {"cell": {"a": 12.803, "b": 3.531, "c": 5.861, "beta": 101.93}, "sites": [["Ir", "2a", 0, 0, 0], ["W", "2a", 0.4957, 0, 0.5969], ["Se", "2a", 0.1033, 0, 0.4168], ["Se", "2a", 0.3962, 0, 0.1508], ["Se", "2a", 0.635, 0, 0.9426], ["Se", "2a", 0.8585, 0, 0.6381]], "relaxed_in": "r²SCAN+rVV10", "starting_structure": "a calculated one from the Alexandria database"}}, "values": {"exfoliation_energy_meV_per_Å2": 22.2, "exfoliation_energy_meV_per_atom": 77, "layer_band_gap_eV": 0.7, "layer_gap_is_direct": null, "layer_least_direct_gap_eV": 0.75, "layer_least_direct_gap_at": "k = (0.5, 0)", "layer_band_gap_hse06_eV": 1.39, "layer_band_gap_with_spin_orbit_eV": 0.57, "layer_ionisation_energy_eV": [4.72, 4.81], "layer_electron_affinity_eV": [4.02, 4.11], "layer_step_in_vacuum_level_eV": 0.08, "layer_magnetic_order": "antiferromagnetic", "layer_thickness_between_outermost_nuclei_Å": 3.47, "layer_strain_when_freed_percent": {"least": -0.3, "greatest": 0.0}, "layer_spacing_in_the_crystal_Å": 6.26, "shortest_contact_between_layers_Å": 3.67}, "ground_state": {"method": "r²SCAN+rVV10", "program": "dft", "energy_above_hull_meV_per_atom": 101, "magnetic_order": "antiferromagnetic"}, "notes_on_the_results": {"notes": ["The layer's gap comes out indirect, with its valence top at a point near k = (0.22, 0.22) and its conduction bottom at a point near k = (0.45, −0.01), but by under 0.1 eV, too little for the method to settle.", "In HSE06, by the DFT code, at the same positions and without spin–orbit coupling or a dipole correction, the layer's gap is 1.39 eV. The crystal's gap in HSE06 is 1.23 eV.", "In the DFT code's r²SCAN+rVV10, with no dipole correction, the layer's gap is 0.57 eV with spin–orbit coupling and 0.70 eV without. The run with the coupling was started with the spins along the layer's normal.", "The cell given is the layer's magnetic one, with 2 times the area of its chemical cell."]}, "run_times": {"this_property": ["r²SCAN+rVV10 single point, 10 runs (12 atoms, spin-polarised): from 11 s (25 k-points, cell with vacuum) to 52 s (150 k-points) on 16 vCPUs, summing to 3.5 min.", "r²SCAN+rVV10 relaxation in a fixed cell, 4 runs (12 atoms, 25 k-points, spin-polarised, cell with vacuum): from 16 s (6 steps) to 20 s (5 steps) on 16 vCPUs (AMD EPYC), summing to 70 s.", "r²SCAN+rVV10 single point with band energies, 7 runs (12 atoms, spin-polarised, cell with vacuum): from 14 s (24 k-points, bands at 15 k-points) to 2.2 min (25 k-points, bands at 103 k-points) on 16 vCPUs, summing to 7.9 min.", "HSE06 single point with band energies, 2 runs (12 atoms, bands at 9 k-points, spin-polarised): 58 s (36 k-points) and 91 s (9 k-points, cell with vacuum) on 16 vCPUs.", "r²SCAN+rVV10+SOC single point with band energies, 2 runs (12 atoms, 24 k-points, cell with vacuum): 37 s (with a search for the band edges over many further k-points) and 57 s (bands at 15 k-points) on 16 vCPUs.", "Together these used 4.4 vCPU-hours."]}}